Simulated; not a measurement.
{"formula": "La3Mo4O16F", "space_group": "P-1", "property": "point defect", "of": {"defect": "O vacancy", "site": ["O", "2i", 0.4505, 0.8272, 0.0001]}, "method": {"name": "HSE06 supercell at one k-point, with the atoms held where r²SCAN left them after a search in PBEsol, and corrected for its size", "program": "VASP 6.6.1, with our DFT code for the band gap and the permittivities, and pydefect 0.10.1 for the correction", "known_error": "Seven anion vacancies' levels were 0.5 eV from measured ones on average."}, "notes": ["Only the nearest neighbours are listed, so longer bonds may be left out.", "In such a compound of Mo, HSE06's gap may be too wide as well as too narrow, and the levels' depths err with it.", "The remaining notes are on the crystal's structure and ground state.", "In a wide-gap oxide of Ti, V, Nb, Ta, Mo or W, the gap in r²SCAN is typically 0 to 15% below the measured edge of absorption, by our tests."], "caution": "Some of these results are doubtful; see the notes after them.", "structure": {"cell": {"a": 7.255, "b": 7.461, "c": 14.74, "alpha": 102.36, "beta": 101.33, "gamma": 100.24}, "sites": [["La", "2i", 0.1085, 0.1643, 0.2389], ["La", "2i", 0.2162, 0.7206, 0.3774], ["La", "2i", 0.2797, 0.6555, 0.1052], ["Mo", "2i", 0.1603, 0.4255, 0.8309], ["Mo", "2i", 0.2286, 0.2598, 0.4883], ["Mo", "2i", 0.3089, 0.0918, 0.015], ["Mo", "2i", 0.4003, 0.9246, 0.6715], ["O", "2i", 0.0291, 0.7859, 0.2139], ["O", "2i", 0.0697, 0.2275, 0.5616], ["O", "2i", 0.0915, 0.5448, 0.9321], ["O", "2i", 0.1249, 0.543, 0.7412], ["O", "2i", 0.1429, 0.9613, 0.9081], ["O", "2i", 0.164, 0.4168, 0.4186], ["O", "2i", 0.191, 0.9176, 0.7151], ["O", "2i", 0.2086, 0.0572, 0.3921], ["O", "2i", 0.24, 0.3051, 0.0436], ["O", "2i", 0.2631, 0.9957, 0.1141], ["O", "2i", 0.3346, 0.8928, 0.5466], ["O", "2i", 0.3951, 0.388, 0.8611], ["O", "2i", 0.4349, 0.8498, 0.2765], ["O", "2i", 0.4505, 0.8272, 0.0001], ["O", "2i", 0.4635, 0.3375, 0.5595], ["O", "2i", 0.4752, 0.2444, 0.3], ["F", "2i", 0.2317, 0.4854, 0.2309]], "relaxed_in": "r²SCAN", "starting_structure": "a calculated one from the Materials Project"}, "values": {"host_band_gap_eV": 5.09, "stable_charges": [2, 1, 0], "further_charges_may_be_stable": true, "transition_levels": [{"charges": "+2/+1", "above_valence_band_eV": 3.45, "below_conduction_band_eV": 1.64}, {"charges": "+1/0", "above_valence_band_eV": 3.73, "below_conduction_band_eV": 1.36}]}, "ground_state": {"method": "r²SCAN", "program": "our DFT code", "energy_above_hull_meV_per_atom": 8, "magnetic_order": "none"}, "notes_on_the_results": {"notes": ["Charges from +2 to 0 were calculated, in a supercell of 96 atoms whose images lie 9.4 Å apart. There, at one mean-value k-point, away from Γ, VASP relaxed seven defect structures with PBEsol, and then, with r²SCAN, the best at each charge that the defect held. A relaxation stops, often at its first step in the second functional, once it is predicted to gain under 4 meV more in the first or 8 meV in the second, and that gain is counted. One that runs out of steps may have up to 50 meV left. The size correction (after Kumagai and Oba) uses a static permittivity of 11.8 to 14.1 by axis. Of two sites it is on the one that is lowest at a charge of +2, by 0.03 eV in PBEsol. Its other charges were started only there, and on another site its levels may differ. Of the 16 sites that O has, only three were calculated.", "VASP then ran HSE06 on three of the defect's structures and on the perfect cell, with the atoms held. Those are the states that were stable in r²SCAN or might become so, and the hybrid hasn't tested any other charge. The valence-band top is the perfect cell's highest level, moved by r²SCAN's step from its k-point to the true top, and the gap of 5.1 eV is HSE06's by our DFT code.", "As the Fermi level rises through the gap, the defect's charge goes from +2 to +1, then 0. (+2/+1) lies 3.45 eV above the valence-band top and 1.64 eV below the conduction-band bottom. (+1/0) lies 3.73 eV above the valence-band top and 1.36 eV below the conduction-band bottom. No negative state was found to be stable in the gap.", "Counting from the valence-band top, the study from r²SCAN's energies, in the same gap, has (+2/+1) at 3.40 eV; (+1/0) at 3.59 eV.", "At a charge of +2, its nearest Mo (at first 1.81 Å away) moves about 0.35 Å outwards. At a charge of +1, with one unpaired electron and 80% of the atoms' spin on two Mo, one O atom nearby moves 1.2 Å, to lie between two empty sites, and then has 2 Mo at 1.85 to 1.88 Å. At a charge of 0, its nearest Mo (at first 1.81 Å away) moves by under 0.05 Å on average.", "It didn't settle on every site, so a lower one may have been missed. No run was made at a negative charge, since the search stops where PBEsol shows no level of the defect's own for more electrons, so such a state isn't ruled out."]}, "run_times": {"this_property": ["Our DFT code, r²SCAN single point (48 atoms, 18 k-points): 17 s on 16 vCPUs (AMD EPYC).", "Our DFT code, HSE06 single point with band energies (48 atoms, 8 k-points, bands at 5 k-points): 8.1 min on 32 vCPUs (AMD EPYC).", "Our DFT code, r²SCAN single point with band energies (48 atoms, 32 k-points, bands at 4 k-points): 11 s on 16 vCPUs (AMD EPYC).", "Our DFT code, r²SCAN DFPT Γ-point phonons, permittivity and Born charges with their ground state (48 atoms, 18 k-points, further k-points of its own for the field's response): 5.0 min on 16 vCPUs (AMD EPYC).", "pydefect, finite-size charge corrections, 9 runs: 2 to 3 s each on 4 vCPUs (AMD EPYC), summing to 26 s.", "Its runs, timed or not, include those on the perfect crystal, and the semilocal search for the defect's structures."]}}